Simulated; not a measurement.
{"formula": "V4Fe3Co", "space_group": "P4/mmm", "property": "relaxed structure and formation energy", "method": {"name": "r²SCAN", "program": "dft", "known_error": "On magnetic metals in our tests, it missed measured formation enthalpies by 0.08 eV per atom and volumes by 2% on average. Its competing phases and elements may have used any of our builds. Put on one zero, their energies agreed within 0.13 meV per atom in nine of ten, but about one magnetic run in fifty ended in another state."}, "notes": ["A learned potential took the relaxation's first steps, and DFT finished it. No distortion of lower symmetry was looked for, except any that an order of spins or orbitals brings, so the crystal may be unstable against one.", "The hull is built from a list of measured and predicted phases of these elements, in the same method. Most of those were relaxed by a learned potential and then loosely by DFT, which in a few left the potential's cell as it was.", "In our tests the cohesive energies of 22 transition metals missed by 0.4 eV per atom on average, and a compound carries its elements' errors in proportion.", "The states at the Fermi level are averaged over about 0.1 eV.", "A label such as V1 counts that element's sites, in the structure's order.", "The formation energy is relative to bcc V, ferromagnetic bcc Fe and ferromagnetic fcc Co (lower in r²SCAN than its usual form).", "Our list of phases has no other structure of this formula, so none was compared.", "r²SCAN puts the magnetic metals Cr, Fe and Co too low in energy beside many of their compounds, so one that has been made can seem unstable, most of all where that element is among its competing phases. In our tests, the formation energies of CoSb, Co₂P, Zr₂Co, HfCo₂, FeGe, FeSi and Cr₃Si lay about 0.1 to 0.2 eV per atom above measured ones, but those of Pt's alloys with Cr or Fe (CrPt₃, FePt, FePt₃ and Fe₃Pt) lay about as far below.", "r²SCAN can give a metal moments that are too large, or that the real one lacks, and can choose the wrong order."], "structure": {"cell": {"a": 2.922, "c": 11.596}, "sites": [["V", "2g", 0, 0, 0.1262], ["V", "2g", 0, 0, 0.3773], ["Fe", "1c", 0.5, 0.5, 0], ["Fe", "2h", 0.5, 0.5, 0.2552], ["Co", "1d", 0.5, 0.5, 0.5]], "relaxed_in": "r²SCAN", "before_relaxation": {"source": "a calculated one from the Alexandria database", "space_group": "P4/mmm", "cell": {"a": 2.882, "c": 11.511}, "sites": [["V", "2g", 0, 0, 0.1245], ["V", "2g", 0, 0, 0.3726], ["Fe", "1c", 0.5, 0.5, 0], ["Fe", "2h", 0.5, 0.5, 0.2489], ["Co", "1d", 0.5, 0.5, 0.5]]}}, "values": {"formation_energy_eV_per_atom": -0.064, "energy_above_hull_meV_per_atom": 80, "cohesive_energy_eV_per_atom": 4.74, "band_gap_eV": 0.0, "states_at_fermi_level_per_eV_per_atom": 0.73, "unenhanced_sommerfeld_coefficient_mJ_per_K2_per_mol_of_atoms": 1.71, "density_g_per_cm3": 7.22, "volume_Å3_per_atom": 12.37, "magnetic_order": "ferrimagnetic", "kind_of_order_is_decided_in_this_method": true, "net_moment_μB_per_formula_unit": 0.1, "dimensions_of_bonding": 3, "is_polar": false, "nearest_neighbours_Å": {"V–Fe": 2.5, "V–Co": 2.51}, "neighbours": {"V1": "8 Fe (4 at 2.53 and 4 at 2.55 Å) and 6 V (1 at 2.91, 4 at 2.92 and 1 at 2.93 Å)", "V2": "4 Fe at 2.50 Å, 4 Co at 2.51 Å and 6 V (1 at 2.84, 1 at 2.91 and 4 at 2.92 Å)", "Fe1": "8 V at 2.53 Å and 6 Fe (4 at 2.92 and 2 at 2.96 Å)", "Fe2": "8 V (4 at 2.50 and 4 at 2.55 Å), 1 Co at 2.84 Å and 5 Fe (4 at 2.92 and 1 at 2.96 Å)", "Co": "8 V at 2.51 Å, 2 Fe at 2.84 Å and 4 Co at 2.92 Å"}, "lowest_mixture_of_other_formulas": [{"formula": "VFe2", "space_group": "I4/mmm", "share_of_atoms": 0.536, "formation_energy_eV_per_atom": -0.127, "structure_is_by_analogy": true}, {"formula": "V3Co", "space_group": "Pm-3n", "share_of_atoms": 0.429, "formation_energy_eV_per_atom": -0.16, "structure_is_from": "the Materials Project"}, {"formula": "FeCo", "space_group": "Pm-3m", "share_of_atoms": 0.036, "formation_energy_eV_per_atom": -0.219, "structure_is_from": "the Materials Project"}], "energy_above_that_mixture_meV_per_atom": 80}, "run_times": {"relaxation_and_ground_state": ["The learned potential PET-OMat, first guess at the structure, which DFT may not use (8 atoms): 9 s on 4 vCPUs (AMD EPYC).", "r²SCAN single point, 2 runs (8 atoms, spin-polarised): 21 s (98 k-points) and 55 s (392 k-points, light settings) on 4 vCPUs (AMD EPYC).", "r²SCAN relaxation, 5 runs (spin-polarised): from 13 s (8 atoms, 864 k-points, 4 steps) to 25 s (16 atoms, 196 k-points, 7 steps) on 16 vCPUs (AMD EPYC), summing to 83 s.", "r²SCAN single point, 73 runs: from 9 s (8 atoms, 484 k-points, light settings) to 67 s (8 atoms, 392 k-points, spin-polarised, light settings) on 4 vCPUs, summing to 31 min.", "r²SCAN single point, 10 runs (16 atoms, spin-polarised): from 13 s (256 k-points, light settings) to 27 s (576 k-points) on 16 vCPUs (AMD EPYC), summing to 3.0 min.", "r²SCAN single point with band energies (8 atoms, 1,152 k-points, bands at 207 k-points, spin-polarised): 17 s on 16 vCPUs (AMD EPYC).", "Together these used 3.4 vCPU-hours."]}}